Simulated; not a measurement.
{"subject": "InAlP₂ with Cd on 12.5% of the Al sites (1.4×10²¹ cm⁻³)", "series": ["Dopants on 12.5% of the Al sites of InAlP₂ (1.4×10²¹ cm⁻³)", "Cd on Al in InAlP₂"], "host": {"name": "InAlP₂", "space_group": "P-4m2", "conventional_vectors_ang": {"a": [0.0, -4.016, 0.0], "b": [4.016, 0.0, 0.0], "c": [0.0, 0.0, 5.694]}, "about": "Its lattice was relaxed beforehand in our DFT code, with r²SCAN. It's an ordered model of an alloy whose real crystals are usually disordered.", "conduction_edge_at": "M", "valence_edge_at": "Γ"}, "cell": {"about": "One neutral dopant in a periodic cell with the undoped lattice, so the dopants form an ordered array, all of them substitutional, with no pairs, clusters or compensating defects. It doesn't show whether so much can be dissolved, or how much of it would be active in a real sample. In particular, one neutral dopant can't form a negative DX centre by taking another's electron.", "formula": "In8Al7P16Cd", "nearest_dopants_apart_ang": 9.8, "vectors_ang": [[0.0, 8.033, 5.694], [8.033, 0.0, -5.694], [0.0, 8.033, -5.694]]}, "structure": {"method": "r²SCAN in VASP 6.6.1 (our patched build), on a k-mesh of 3×3×3, through Γ, with our own optimiser. PBEsol first relaxed 6 starts with no symmetry in a cell of 64 atoms: the dopant on its site, with its neighbours moved out or in, with a bond broken in either of two ways, and shaken. r²SCAN then relaxed the lowest few there, each with the symmetry that it nearly had, and the best once more with no symmetry and a bond stretched. The lowest, and up to three others that might be lower at this concentration, were then relaxed in this cell. A form with less symmetry is taken only if it's lower by about 0.03 eV. In r²SCAN, a dopant whose valence differs from the replaced atom's began with a moment, and unless one is given lost it, or was lower without it. A hybrid's own relaxation, which wasn't run, might trap a carrier that this leaves free.", "site": "Al site, beside 4 P", "point_group": "-42m", "keeps_the_site's_symmetry": true, "dopant's_move_ang": 0.0, "bonds_ang": ["P 2.538", "P 2.538", "P 2.538", "P 2.538"], "the_replaced_atom's_bonds_ang": ["P 2.389", "P 2.389", "P 2.389", "P 2.389"], "atoms_near_the_dopant_ang": ["Cd 0.000 0.000 0.000", "P -2.140 0.000 -1.364", "P 0.000 -2.140 1.364", "P 0.000 2.140 1.364", "P 2.140 0.000 -1.364", "In -2.028 -2.013 -2.851", "In 2.013 2.028 2.851", "In -2.028 2.013 -2.851", "In 2.028 -2.013 -2.851", "In -2.013 -2.028 2.851", "In 2.028 2.013 -2.851", "In -2.013 2.028 2.851", "In 2.013 -2.028 2.851", "Al 0.000 4.061 0.020", "Al 4.061 0.000 -0.020", "Al 0.000 -4.061 0.020", "Al -4.061 0.000 -0.020"]}, "lattice_strain": {"method": "r²SCAN in VASP 6.6.1 (our patched build): the doped cell's stress, less the undoped cell's and corrected for the plane waves' cutoff and the forces left on its atoms, over the host's stiffness. This is the strain that would free the cell, to first order, averaged over the dopant's orientations. It includes the free carriers' own effect. The bands below are at the undoped lattice, and the gap's further change is the undoped host's under this strain, in r²SCAN.", "known_error": "Against measured lattices, for 17 dopants in Si, Ge, diamond, GaAs, GaSb and two oxides, the median error in the strain over the dopants' density was 0.25 Å³, or 9%, with every sign right, which passed our check. In those oxides, Nb's in SrTiO₃ was 1% too large, and Sn's in In₂O₃ 37% too small. It has no layered host.", "mean_linear_strain_percent": 0.443, "by_axis_percent": {"across c": 0.54, "along c": 0.25}, "linear_strain_over_the_dopants'_density_ang3": 3.26, "gap's_further_change_eV": 0.033}, "bands": {"method": "Each method is a self-consistent run in VASP 6.6.1 (our patched build) on the structure above, with a Gaussian smearing of 0.08 eV and no spin–orbit coupling. Our own script unfolds its orbitals by projecting them on the host's Bloch states. A doped cell's band edge is where most of the weight of the host's edge state has gone, so the dopant's own states may lie in the gap beyond it. Where the dopant splits degenerate states, an edge or valley is the mean of those that fold onto one k-point of the cell. Changes are from the same cell with no dopant, and an edge's own shift is against the mean potential at the cores of the host's atoms beyond the dopant's neighbours. A share on an atom is that of the weight within all the atoms' spheres. Carriers count as free where over half of their orbital (or 35%, if that gives a whole number of them) lies on the host's few states nearest the edge, or nearly all on its nearest dozen, and the edge itself holds some. Two filled orbitals that share one such state evenly count as one. The plane waves reach 330 eV, with the PAW files Al_GW, Cd_GW, In_d_GW and P_GW. The undoped host's Fermi surface for that many carriers comes from fine k-meshes of its primitive cell, in the same method, at 0 K, and gives the rigid bands' values. The unfolded band's shift and slope at 4 pairs of k-points then give the values with the dopant, and those with the same carriers in a uniform background in its place. Those points lie away from the array's Bragg planes, on HSE06's surface for the nearest of 0.5, 1, 2 or 3 carriers in the cell. An ordered array also slows an orbital just by mixing in the host's states that it folds nearby, as a random alloy wouldn't. So the slope is divided by that which the same mixture of up to 14 of the nearest would have in the rigid bands. The Fermi level and the edges keep the array's repulsion between those states, except among nearly level ones, whose mean is taken. The optical mass is ne²/ε₀ωp², with ωp unscreened, so a measured plasma edge lies lower by about √ε∞. It has no enhancement by phonons. None of these functionals has the carriers' dynamical screening, which narrows a real doped crystal's gap, and only the hybrid has part of their exchange. The array folds host states near the valence edge onto each other, and the dopant's self-consistent potential mixes them. The scattering potential is the root-mean-square matrix element between those that first become nearly level, about 0.21 eV from the edge and 0.78 Å⁻¹ apart, times the cell's volume. Where a second band is nearly level at the same wavevector, the mean includes the element with it too, which may be zero by symmetry. In the Born approximation the rate of scattering between them goes as its square. It isn't a mobility, and says nothing of scattering between other states. It's left out where the dopant mixes them strongly with further levels.", "known_error": "The masses missed our check against measured plasma energies: for 10 pairs of host and dopant, HSE06's median error was 32%, and the meta-GGAs' 19 to 34%. In HSE06, Mo in In₂O₃ got no mass, and counts as a miss. P in Ge was within 1%, Sn in In₂O₃ about 10% too light, C in GaAs 45% too heavy, and Nb in SrTiO₃ 65% too light. Two labs' masses for Al in ZnO themselves differ by a factor of 1.8. The rise of the absorption edge, or of the Fermi level over the valence edge, missed our check: for 10 donors in oxides and GaN, HSE06's was always above the measured one, by a median of 0.24 eV, or 82%, and the meta-GGAs' by 0.23 to 0.29 eV. It had the right order in 39 of the 41 pairs of one lab's samples that differ by over 0.05 eV. The gap's narrowing by carriers missed our check: for Si in β-Ga₂O₃ and Zn in GaAs, HSE06 gave only about 12% of that inferred from measurements, and the meta-GGAs about 5%. In our tests on F in ZnO and Al in Si, a cutoff of 620 eV with finer grids moved the meta-GGAs' change of gap, Fermi level and mass by at most 1%. For Al in 54 atoms of Si, a finer k-mesh moved HSE06's by 3%, 1% and under 1%. The array's shape matters. For 147 dopants in two shapes of cell, scaled to one concentration, r²SCAN's change of gap differed by a median of 0.012 eV (28% of it), and for one in ten by over 0.04 eV, or more than its own size. Between two shapes of cell, for 120 donors and acceptors in r²SCAN, the dopant's effect on the Fermi level differed by a median of 0.006 eV (2% of its depth), and for one in ten by over 0.04 eV (9%). Its effect on the mass differed by under 4% of the mass for nine in ten.", "HSE06, a screened hybrid": {"k_mesh": "2×2×2, shifted off Γ", "spin": "It was run without spin.", "outcome": "Each dopant gives 1 free hole to the host's valence band, or 1.4×10²¹ cm⁻³.", "undoped_gap_eV": 2.266, "gap_change_eV": -0.014, "conduction_edge": {"shift_eV": 0.094, "weight_kept_percent": 96, "on_the_dopant_percent": 2.2}, "valence_edge": {"shift_eV": 0.108, "weight_kept_percent": 92, "on_the_dopant_percent": 2.9}, "next_valleys": [{"band": "conduction", "at": "0.21 of the way from Γ to Z", "from_the_edge_when_undoped_eV": 0.135, "change_eV": -0.029}, {"band": "conduction", "at": "R", "from_the_edge_when_undoped_eV": 0.323, "change_eV": -0.051}], "free_holes": {"with_the_dopant": {"fermi_level_below_the_valence_edge_eV": 0.214, "fermi_level_below_the_conduction_edge_eV": 2.466, "optical_mass_in_electron_masses": 0.633, "unscreened_plasma_energy_eV": 1.72}, "undoped_in_a_uniform_background": {"gap_change_eV": 0.011, "fermi_level_below_the_valence_edge_eV": 0.317, "optical_mass_in_electron_masses": 0.659, "unscreened_plasma_energy_eV": 1.69}, "undoped_with_rigid_bands": {"fermi_level_below_the_valence_edge_eV": 0.306, "optical_mass_in_electron_masses": 0.662, "optical_mass_by_axis": {"across c": 0.651, "along c": 0.685}, "unscreened_plasma_energy_eV": 1.68, "states_at_the_fermi_level_per_eV_cm3": 9e+21}}, "band_at_the_fermi_surface": {"slope_over_the_undoped_band's": 1.04, "at_each_pair_of_k_points": [1.13, 1.02, 1.01], "with_only_the_seven_nearest_put_down_to_the_array": 1.03, "with_the_array's_own_slowing": 0.94, "weight_kept_percent": 67, "on_the_dopant_percent": 5.3, "mostly_in_its_shell": "p", "on_the_replaced_atom_when_undoped_percent": 0.7}, "scattering_potential_for_holes_eV_ang3": 66.0, "notes": ["At some of the sampled k-points the unfolded band isn't well defined, and the values rest on the others.", "The mass with the dopant is rough, and may change much with the cell, since the band keeps only 67% of its weight at the sampled k-points."]}, "r²SCAN, a meta-GGA": {"k_mesh": "6×6×6, shifted off Γ", "spin": "It was started with a moment, and lost it.", "outcome": "Each dopant gives 1 free hole to the host's valence band, or 1.4×10²¹ cm⁻³.", "undoped_gap_eV": 1.919, "gap_change_eV": -0.009, "conduction_edge": {"shift_eV": 0.107, "weight_kept_percent": 96, "on_the_dopant_percent": 2.1}, "valence_edge": {"shift_eV": 0.116, "weight_kept_percent": 91, "on_the_dopant_percent": 3.2}, "next_valleys": [{"band": "conduction", "at": "0.21 of the way from Γ to Z", "from_the_edge_when_undoped_eV": 0.133, "change_eV": -0.027}, {"band": "conduction", "at": "R", "from_the_edge_when_undoped_eV": 0.264, "change_eV": -0.053}], "free_holes": {"with_the_dopant": {"fermi_level_below_the_valence_edge_eV": 0.218, "fermi_level_below_the_conduction_edge_eV": 2.128, "optical_mass_in_electron_masses": 0.669, "unscreened_plasma_energy_eV": 1.67}, "undoped_in_a_uniform_background": {"gap_change_eV": 0.054, "fermi_level_below_the_valence_edge_eV": 0.294, "optical_mass_in_electron_masses": 0.697, "unscreened_plasma_energy_eV": 1.64}, "undoped_with_rigid_bands": {"fermi_level_below_the_valence_edge_eV": 0.297, "optical_mass_in_electron_masses": 0.688, "optical_mass_by_axis": {"across c": 0.674, "along c": 0.718}, "unscreened_plasma_energy_eV": 1.65, "states_at_the_fermi_level_per_eV_cm3": 9.4e+21}, "rigid_bands'_change_with_spin_orbit_coupling": {"fermi_level's_depth_eV": 0.026, "optical_mass_percent": 4}}, "band_at_the_fermi_surface": {"slope_over_the_undoped_band's": 1.03, "at_each_pair_of_k_points": [1.09, 1.01, 1.0], "with_only_the_seven_nearest_put_down_to_the_array": 1.01, "with_the_array's_own_slowing": 0.93, "weight_kept_percent": 67, "on_the_dopant_percent": 5.7, "mostly_in_its_shell": "d", "on_the_replaced_atom_when_undoped_percent": 0.7}, "scattering_potential_for_holes_eV_ang3": 67.0, "notes": ["At some of the sampled k-points the unfolded band isn't well defined, and the values rest on the others.", "The mass with the dopant is rough, and may change much with the cell, since the band keeps only 67% of its weight at the sampled k-points."]}, "TASK, a meta-GGA made for band gaps": {"k_mesh": "6×6×6, shifted off Γ", "spin": "It was started with a moment, and lost it.", "outcome": "Each dopant gives 1 free hole to the host's valence band, or 1.4×10²¹ cm⁻³.", "undoped_gap_eV": 2.309, "gap_change_eV": 0.027, "conduction_edge": {"shift_eV": 0.154, "weight_kept_percent": 96, "on_the_dopant_percent": 1.1}, "valence_edge": {"shift_eV": 0.127, "weight_kept_percent": 91, "on_the_dopant_percent": 3.4}, "next_valleys": [{"band": "conduction", "at": "0.21 of the way from Γ to Z", "from_the_edge_when_undoped_eV": 0.373, "change_eV": -0.067}, {"band": "conduction", "at": "R", "from_the_edge_when_undoped_eV": 0.367, "change_eV": -0.095}], "free_holes": {"with_the_dopant": {"fermi_level_below_the_valence_edge_eV": 0.221, "fermi_level_below_the_conduction_edge_eV": 2.557, "optical_mass_in_electron_masses": 0.655, "unscreened_plasma_energy_eV": 1.69}, "undoped_in_a_uniform_background": {"gap_change_eV": 0.035, "fermi_level_below_the_valence_edge_eV": 0.303, "optical_mass_in_electron_masses": 0.678, "unscreened_plasma_energy_eV": 1.66}, "undoped_with_rigid_bands": {"fermi_level_below_the_valence_edge_eV": 0.307, "optical_mass_in_electron_masses": 0.671, "optical_mass_by_axis": {"across c": 0.656, "along c": 0.701}, "unscreened_plasma_energy_eV": 1.67, "states_at_the_fermi_level_per_eV_cm3": 9e+21}}, "band_at_the_fermi_surface": {"slope_over_the_undoped_band's": 1.02, "at_each_pair_of_k_points": [1.07, 1.01, 1.0], "with_only_the_seven_nearest_put_down_to_the_array": 1.01, "with_the_array's_own_slowing": 0.92, "weight_kept_percent": 66, "on_the_dopant_percent": 6.0, "mostly_in_its_shell": "d", "on_the_replaced_atom_when_undoped_percent": 0.7}, "scattering_potential_for_holes_eV_ang3": 73.0, "notes": ["At some of the sampled k-points the unfolded band isn't well defined, and the values rest on the others.", "The mass with the dopant is rough, and may change much with the cell, since the band keeps only 66% of its weight at the sampled k-points.", "This method puts another state lowest at the conduction edge's k-point than the others do, so its edge and its change of gap are that state's."]}, "LAK, a meta-GGA made for gaps and bonding": {"k_mesh": "6×6×6, shifted off Γ", "spin": "It was started with a moment, and lost it.", "outcome": "Each dopant gives 1 free hole to the host's valence band, or 1.4×10²¹ cm⁻³.", "undoped_gap_eV": 2.322, "gap_change_eV": -0.021, "conduction_edge": {"shift_eV": 0.103, "weight_kept_percent": 96, "on_the_dopant_percent": 2.1}, "valence_edge": {"shift_eV": 0.124, "weight_kept_percent": 90, "on_the_dopant_percent": 3.4}, "next_valleys": [{"band": "conduction", "at": "0.21 of the way from Γ to Z", "from_the_edge_when_undoped_eV": 0.137, "change_eV": -0.019}, {"band": "conduction", "at": "R", "from_the_edge_when_undoped_eV": 0.324, "change_eV": -0.055}], "free_holes": {"with_the_dopant": {"fermi_level_below_the_valence_edge_eV": 0.199, "fermi_level_below_the_conduction_edge_eV": 2.5, "optical_mass_in_electron_masses": 0.71, "unscreened_plasma_energy_eV": 1.63}, "undoped_in_a_uniform_background": {"gap_change_eV": 0.048, "fermi_level_below_the_valence_edge_eV": 0.279, "optical_mass_in_electron_masses": 0.735, "unscreened_plasma_energy_eV": 1.6}, "undoped_with_rigid_bands": {"fermi_level_below_the_valence_edge_eV": 0.282, "optical_mass_in_electron_masses": 0.727, "optical_mass_by_axis": {"across c": 0.715, "along c": 0.752}, "unscreened_plasma_energy_eV": 1.61, "states_at_the_fermi_level_per_eV_cm3": 9.7e+21}}, "band_at_the_fermi_surface": {"slope_over_the_undoped_band's": 1.02, "at_each_pair_of_k_points": [1.09, 1.0, 1.0], "with_only_the_seven_nearest_put_down_to_the_array": 1.0, "with_the_array's_own_slowing": 0.91, "weight_kept_percent": 64, "on_the_dopant_percent": 6.1, "mostly_in_its_shell": "d", "on_the_replaced_atom_when_undoped_percent": 0.7}, "scattering_potential_for_holes_eV_ang3": 70.0, "notes": ["At some of the sampled k-points the unfolded band isn't well defined, and the values rest on the others.", "The mass with the dopant is rough, and may change much with the cell, since the band keeps only 64% of its weight at the sampled k-points."]}, "agreement": "The methods agree on the number of free carriers. At the undoped lattice the gap narrows in HSE06 and LAK, and changes by no more than 0.01 eV in r²SCAN, and widens in TASK. Against the rigid bands', the optical mass changes by no more than 8% in HSE06, r²SCAN, TASK and LAK."}, "run_times": ["PBEsol relaxation of a doped cell in VASP, 6 runs (64 atoms): 224 to 446 s each on 8 vCPUs (AMD EPYC, Intel Xeon).", "r²SCAN relaxation of a doped cell in VASP, 2 runs (64 atoms): 748 to 2,793 s each on 32 vCPUs (AMD EPYC, Intel Xeon).", "r²SCAN relaxation of a doped cell in VASP (32 atoms): 607 s on 8 vCPUs (Intel Xeon).", "r²SCAN bands of the doped cell in VASP (32 atoms): 1,041 s on 16 vCPUs (Intel Xeon).", "r²SCAN relaxation of a doped cell in VASP (32 atoms): 240 s on 16 vCPUs (AMD EPYC).", "r²SCAN stress of the doped cell in VASP (32 atoms): 1,675 s on 16 vCPUs (AMD EPYC).", "r²SCAN stress of the undoped cell in VASP (32 atoms): 727 s on 16 vCPUs (Intel Xeon).", "r²SCAN bands of the doped cell in VASP (32 atoms): 937 s on 32 vCPUs (Intel Xeon).", "r²SCAN bands of the undoped cell in VASP (32 atoms): 711 s on 16 vCPUs (Intel Xeon).", "r²SCAN bands of the undoped cell with carriers in a uniform background in VASP (32 atoms): 611 s on 16 vCPUs (Intel Xeon).", "TASK bands of the doped cell in VASP (32 atoms): 866 s on 32 vCPUs (AMD EPYC).", "TASK bands of the undoped cell in VASP (32 atoms): 787 s on 16 vCPUs (AMD EPYC).", "TASK bands of the undoped cell with carriers in a uniform background in VASP (32 atoms): 755 s on 16 vCPUs (AMD EPYC).", "LAK bands of the doped cell in VASP (32 atoms): 837 s on 32 vCPUs (Intel Xeon).", "LAK bands of the undoped cell in VASP (32 atoms): 951 s on 16 vCPUs (Intel Xeon).", "LAK bands of the undoped cell with carriers in a uniform background in VASP (32 atoms): 776 s on 16 vCPUs (AMD EPYC).", "HSE06 bands of the doped cell in VASP (32 atoms): 1,014 s on 32 vCPUs (Intel Xeon).", "HSE06 bands of the undoped cell in VASP (32 atoms): 1,150 s on 32 vCPUs (AMD EPYC).", "HSE06 bands of the undoped cell with carriers in a uniform background in VASP (32 atoms): 1,202 s on 32 vCPUs (AMD EPYC)."]}